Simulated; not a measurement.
{"formula": "ZrTiO4", "space_group": "P1", "property": "effective masses", "method": {"name": "r²SCAN without spin–orbit coupling or phonons, as the bare bands' conductivity masses, averaged over each edge's carriers at 300 K", "program": "The DFT code and BoltzTraP2 26.3.1"}, "notes": ["A carrier's mass is the harmonic mean over directions.", "The distance to the next band is the least at one k-point, among the states within 0.1 eV of the edge.", "Values are capped at 50 mₑ. A heavier mass is only rough, and the interpolation's noise can make it far too light.", "Coordinates of k are in the reciprocal axes of the conventional cell.", "The remaining notes are on the crystal's structure and ground state.", "In a wide-gap oxide of Ti, V, Nb, Ta, Mo or W, the gap in r²SCAN is typically 0 to 15% below the measured edge of absorption, by our tests."], "caution": "Some of these results are doubtful; see the notes after them.", "values": {"electron_mass_mₑ": 7.0, "electron_masses_by_direction_mₑ": {"at 3° from the normal to the bc plane": 2.5, "at 4° from the normal to the ac plane": 46, "at 3° from c": "over 50"}, "electron_density_of_states_mass_mₑ": 9.7, "effective_density_of_conduction_states_at_300_K_per_cm3": 7.5e+20, "conduction_bottom_at": "near k = (0.02, −0.09, 0.26)", "distance_to_the_next_conduction_band_eV": 0.04, "hole_mass_mₑ": 3.6, "hole_masses_by_direction_mₑ": {"at 18° from b": 2.2, "at 12° from a": 3.6, "at 15° from the normal to the ab plane": 9.7}, "hole_density_of_states_mass_mₑ": 3.7, "effective_density_of_valence_states_at_300_K_per_cm3": 1.8e+20, "valence_top_at": "zone-boundary point k = (0, 0, 0.5)", "distance_to_the_next_valence_band_eV": 0.08}, "structure": {"cell": {"a": 4.911, "b": 5.388, "c": 10.003, "alpha": 94.71, "beta": 92.35, "gamma": 91.24}, "sites": [["Zr", "1a", 0, 0, 0], ["Zr", "1a", 0.0195, 0.0175, 0.5007], ["Zr", "1a", 0.4355, 0.5023, 0.0041], ["Zr", "1a", 0.9476, 0.5771, 0.7197], ["Ti", "1a", 0.4733, 0.4774, 0.4781], ["Ti", "1a", 0.4937, 0.1166, 0.7422], ["Ti", "1a", 0.521, 0.0763, 0.2339], ["Ti", "1a", 0.9761, 0.5894, 0.2366], ["O", "1a", 0.1769, 0.6933, 0.8917], ["O", "1a", 0.177, 0.332, 0.1395], ["O", "1a", 0.2146, 0.665, 0.3951], ["O", "1a", 0.2295, 0.8802, 0.6532], ["O", "1a", 0.237, 0.3634, 0.6153], ["O", "1a", 0.2344, 0.1975, 0.8783], ["O", "1a", 0.2722, 0.8297, 0.145], ["O", "1a", 0.3112, 0.1639, 0.3842], ["O", "1a", 0.6568, 0.1758, 0.0735], ["O", "1a", 0.6657, 0.4201, 0.8334], ["O", "1a", 0.7102, 0.411, 0.3192], ["O", "1a", 0.7238, 0.2316, 0.594], ["O", "1a", 0.7392, 0.7099, 0.556], ["O", "1a", 0.7397, 0.9183, 0.8191], ["O", "1a", 0.7855, 0.6845, 0.081], ["O", "1a", 0.7993, 0.9164, 0.3145]], "relaxed_in": "r²SCAN", "starting_structure": "a calculated one from the Alexandria database"}, "ground_state": {"method": "r²SCAN", "program": "dft", "energy_above_hull_meV_per_atom": 21, "magnetic_order": "none"}, "notes_on_the_results": {"notes": ["The conduction band comes within 0.02 eV of its bottom at the zone-boundary point k = (0, 0, 0.5) too.", "Electrons, whose edge lies at a point near k = (0.02, −0.09, 0.26): 2.50 mₑ at 3° from the normal to the bc plane, 46.4 at 4° from the normal to the ac plane and 210 at 3° from c, with a harmonic mean of 7.04. Their band comes within 0.02 eV of that edge at the zone-boundary point k = (0, 0, 0.5), where the gap counts as direct. Their density-of-states mass, with all bands and valleys, is 9.66 mₑ. At the edge's own wavevector, the next band lies 0.19 eV higher. Among the states within 0.1 eV of the edge, that vertical distance falls to about 0.04 eV.", "The remaining notes are on the crystal's structure and ground state.", "Another structure of this formula, one from Alexandria in space group P2/c, lies 17 meV per atom below the crystal."], "on_the_method": {"known_error": "We have no test on bands as narrow as its electrons' and holes', whose masses depend strongly on the functional, and whose real carriers often hop as small polarons."}}, "run_times": {"this_property": ["r²SCAN single point with band energies, 5 runs (24 atoms, 40 k-points): from 15 s (bands at 34 k-points) to 44 s (bands at 320 k-points) on 16 vCPUs (AMD EPYC), summing to 2.7 min.", "r²SCAN single point with band energies (24 atoms, 40 k-points, bands at 1 k-point): 30 s on 4 vCPUs (AMD EPYC).", "BoltzTraP2, band interpolation and Boltzmann transport (24 atoms, 10 bands, 400 irreducible k-points): 8 s on 4 vCPUs (Intel Xeon).", "Together these used 46 vCPU-minutes."]}}